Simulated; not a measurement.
{"formula": "PbIn2Br2Cl2", "space_group": "C2/m", "property": "effective masses", "method": {"name": "r²SCAN+rVV10 without spin–orbit coupling or phonons, as the bare bands' conductivity masses, averaged over each edge's carriers at 300 K", "program": "The DFT code and BoltzTraP2 26.3.1", "known_error": "Without spin–orbit coupling, masses in compounds of Tl, Pb, Bi, Po or At can be far off, and in our tests on two lead chalcogenides were about four times the measured ones or more."}, "notes": ["A carrier's mass is the harmonic mean over directions.", "The distance to the next band is the least at one k-point, among the states within 0.1 eV of the edge.", "Spin–orbit coupling on its heavy atoms can change the masses markedly.", "Coordinates of k are in the reciprocal axes of the conventional cell.", "The remaining notes are on the crystal's structure and ground state.", "Without spin–orbit coupling, the gap in r²SCAN+rVV10 of a compound of Pb, Bi or Po can be far wider than the real one, as it is in PbTe and Bi₂Te₃.", "With spin–orbit coupling a gap in r²SCAN+rVV10 is usually too narrow, so it needn't be nearer the real one than the gap without."], "values": {"electron_mass_mₑ": 0.62, "electron_masses_by_direction_mₑ": {"along b": 0.33, "at 6° from a": 0.77, "at 6° from the normal to the ab plane": 2.1}, "electron_mass_within_layers_mₑ": 0.54, "electron_density_of_states_mass_mₑ": 0.98, "effective_density_of_conduction_states_at_300_K_per_cm3": 2.4e+19, "conduction_bottom_at": "Γ", "distance_to_the_next_conduction_band_eV": 1.09, "hole_mass_mₑ": 0.72, "hole_masses_by_direction_mₑ": {"at 4° from the normal to the bc plane": 0.28, "at 4° from c": 3.4, "along b": 3.8}, "hole_mass_within_layers_mₑ": 0.65, "hole_density_of_states_mass_mₑ": 2.1, "effective_density_of_valence_states_at_300_K_per_cm3": 7.5e+19, "valence_top_at": "zone-boundary point k = (0, 0, 0.5)", "distance_to_the_next_valence_band_eV": 0.83}, "structure": {"cell": {"a": 15.28, "b": 4.269, "c": 7.679, "beta": 113.57}, "sites": [["Pb", "2a", 0, 0, 0], ["In", "4i", 0.1334, 0, 0.5823], ["Br", "4i", 0.2108, 0, 0.2435], ["Cl", "4i", 0.4812, 0, 0.2371]], "relaxed_in": "r²SCAN+rVV10", "starting_structure": "a calculated one from the Alexandria database"}, "ground_state": {"method": "r²SCAN+rVV10", "program": "dft", "energy_above_hull_meV_per_atom": 68, "magnetic_order": "none"}, "run_times": {"this_property": ["r²SCAN+rVV10 single point with band energies, 2 runs (7 atoms, 48 k-points): 8 s (bands at 2 k-points) and 12 s (bands at 72 k-points) on 4 vCPUs (AMD EPYC).", "r²SCAN+rVV10 single point with band energies, 4 runs (7 atoms, 48 k-points): from 5 s (bands at 291 k-points) to 8 s (bands at 320 k-points) on 16 vCPUs (AMD EPYC), summing to 28 s.", "BoltzTraP2, band interpolation and Boltzmann transport (7 atoms, 2 bands, 584 irreducible k-points): 5 s on 4 vCPUs (AMD EPYC).", "Together these used 9.1 vCPU-minutes."]}}